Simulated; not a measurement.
{"formula": "LiTlZnSe2", "space_group": "C2/m", "property": "relaxed structure and formation energy", "method": {"name": "r²SCAN", "program": "our DFT code", "known_error": "On compounds other than oxides and halides in our tests, it missed measured formation enthalpies by 0.06 eV per atom and volumes by 1.6% on average. Its competing phases and elements may have used any of our builds. Put on one zero, their energies agreed within 0.13 meV per atom in nine of ten, but about one magnetic run in fifty ended in another state."}, "notes": ["A learned potential took the relaxation's first steps, and DFT finished it. No distortion of lower symmetry was looked for, except any that an order of spins or orbitals brings, so the crystal may be unstable against one.", "The values with spin–orbit coupling rest on a further run, with no atom moved. All the others leave it out. In our tests on six compounds, our DFT code and VASP differed by 0.01 eV per atom on average in the coupling's effect on the formation energy.", "The hull is built from a list of measured and predicted phases of these elements, in the same method. Most of those were relaxed by a learned potential and then loosely by DFT, which in a few left the potential's cell as it was.", "Without spin–orbit coupling, which lowers free atoms of Tl, Pb, Bi and Po, the cohesive energy is too high.", "A label such as Se1 counts that element's sites, in the structure's order.", "The formation energy is relative to bcc Li, hcp Tl, hcp Zn and trigonal Se.", "Our list of phases has no other structure of this formula, so none was compared.", "The gap in r²SCAN is typically 20 to 30% too narrow, by our tests.", "With spin–orbit coupling a gap in r²SCAN is usually too narrow, so it needn't be nearer the real one than the gap without."], "structure": {"cell": {"a": 13.571, "b": 4.16, "c": 10.59, "beta": 126.17}, "sites": [["Li", "4i", 0.1434, 0, 0.4246], ["Tl", "4i", 0.3296, 0, 0.8732], ["Zn", "4i", 0.4534, 0, 0.3195], ["Se", "4i", 0.0751, 0, 0.828], ["Se", "4i", 0.3331, 0, 0.4259]], "relaxed_in": "r²SCAN", "before_relaxation": {"source": "a calculated one from the Alexandria database", "space_group": "C2/m", "cell": {"a": 13.699, "b": 4.203, "c": 10.656, "beta": 125.92}, "sites": [["Li", "4i", 0.1437, 0, 0.4255], ["Tl", "4i", 0.3255, 0, 0.8714], ["Zn", "4i", 0.4548, 0, 0.3196], ["Se", "4i", 0.0719, 0, 0.828], ["Se", "4i", 0.3326, 0, 0.4249]]}}, "values": {"formation_energy_eV_per_atom": -0.88, "energy_above_hull_meV_per_atom": 24, "cohesive_energy_eV_per_atom": 2.92, "band_gap_eV": 1.85, "gap_is_direct": false, "least_direct_gap_eV": 1.97, "density_g_per_cm3": 5.98, "volume_Å3_per_atom": 24.14, "magnetic_order": "none", "formation_energy_with_spin_orbit_eV_per_atom": -0.851, "band_gap_with_spin_orbit_eV": 1.72, "least_direct_gap_with_spin_orbit_eV": 1.82, "dimensions_of_bonding": 3, "is_polar": false, "nearest_neighbours_Å": {"Zn–Se": 2.47, "Li–Se": 2.52, "Tl–Se": 3.19}, "neighbours": {"Li": "4 Se (2 at 2.52 and 2 at 2.57 Å) and 2 Zn at 2.97 Å [LiSe₄ tetrahedron, angles 104 to 123°]", "Tl": "5 Se (1 at 3.19, 2 at 3.31 and 2 at 3.34 Å), 1 Tl at 3.73 Å and 2 Zn at 3.74 Å", "Zn": "4 Se (1 at 2.47, 2 at 2.49 and 1 at 2.54 Å) and 2 Li at 2.97 Å [ZnSe₄ tetrahedron, angles 99 to 113°]", "Se1": "2 Zn at 2.49 Å, 1 Li at 2.57 Å and 3 Tl (1 at 3.19 and 2 at 3.34 Å)", "Se2": "2 Zn at 2.47 and 2.54 Å, 3 Li (2 at 2.52 and 1 at 2.57 Å) and 2 Tl at 3.31 Å"}, "shortest_distances_of_other_pairs_Å": {"Li–Li": 3.13, "Zn–Zn": 3.24, "Li–Tl": 3.85}, "lowest_mixture_of_other_formulas": [{"formula": "ZnSe", "space_group": "F-43m", "share_of_atoms": 0.4, "formation_energy_eV_per_atom": -0.851, "structure_is_from": "the Materials Project"}, {"formula": "Li2Se", "space_group": "Fm-3m", "share_of_atoms": 0.3, "formation_energy_eV_per_atom": -1.429, "structure_is_from": "the Materials Project"}, {"formula": "Tl2Se", "space_group": "P3", "share_of_atoms": 0.3, "formation_energy_eV_per_atom": -0.45, "structure_is_by_analogy": true}], "energy_above_that_mixture_meV_per_atom": 24}, "notes_on_the_results": {"notes": ["Through its 4 Se, Li shares edges with 2 Li, 1 Tl and 2 Zn, and corners with 2 Li (Li–Se–Li 111°), 7 Tl and 4 Zn. Through its 5 Se, Tl shares edges with 1 Li, 4 Tl and 3 Zn, and corners with 7 Li and 4 Zn. Through its 4 Se, Zn shares edges with 2 Li, 3 Tl and 1 Zn, and corners with 4 Li, 4 Tl and 2 Zn (Zn–Se–Zn 113°).", "No moments survive from a start with parallel spins.", "The band gap is indirect, from the zone-boundary point k = (1, 0, 0) to a point near k = (0.96, 0, −0.79). At their nearest, the two edges' k-points lie 0.14 Å⁻¹ apart. The least direct gap lies at a point near k = (0.99, 0, −0.1). Here k is in the reciprocal axes of the conventional cell."]}, "run_times": {"relaxation_and_ground_state": ["The learned potential PET-MAD, first guess at the structure, which DFT may not use (10 atoms): 17 s on 4 vCPUs (AMD EPYC).", "Our DFT code, r²SCAN single point, 2 runs (10 atoms): 9 s (30 k-points) and 15 s (48 k-points, spin-polarised) on 4 vCPUs (Intel Xeon).", "Our DFT code, r²SCAN relaxation (10 atoms, 48 k-points, 6 steps): 24 s on 4 vCPUs (Intel Xeon).", "Our DFT code, r²SCAN relaxation (10 atoms, 180 k-points, 2 steps): 16 s on 16 vCPUs (Intel Xeon).", "Our DFT code, r²SCAN single point with band energies (10 atoms, 48 k-points, bands at 88 k-points): 4 s on 16 vCPUs (AMD EPYC).", "Our DFT code, r²SCAN single point with band energies, 2 runs (10 atoms, 48 k-points): 13 s (bands at 53 k-points) and 14 s (bands at 26 k-points) on 4 vCPUs (Intel Xeon).", "Our DFT code, r²SCAN+SOC single point with band energies, 2 runs (10 atoms, 30 k-points): 18 s (bands at 12 k-points) and 21 s (with a search for the band edges over many further k-points) on 16 vCPUs (Intel Xeon).", "Together these used 22 vCPU-minutes."]}}